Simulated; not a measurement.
{"formula": "Pd3Sn", "space_group": "Pm-3m", "property": "Raman spectrum", "method": {"name": "harmonic modes at Γ, from force constants by perturbation theory in r²SCAN", "program": "The DFT code, with our own scripts for the modes and their symmetries", "known_error": "In our tests on 8 metals, half of 23 measured Raman lines were met within 2.1%, but three were 13 to 15% off."}, "notes": ["The k-points can move a metal's low modes far: in our tests a denser mesh raised one by half in one metal, and made a large imaginary one real in another.", "The values leave out spin–orbit coupling."], "caution": "The crystal's structure or ground state is in some doubt; see the notes after the results.", "values": {"lines_allowed_by_symmetry": 0, "strongest_line_cm-1": null, "strongest_line_percent_of_area": null, "strongest_line_efficiency_1e-9_per_cm_per_sr": 0, "total_efficiency_1e-9_per_cm_per_sr": 0, "lines": [], "optical_modes_by_where_symmetry_allows_them": {"infrared": "2T1u", "neither Raman nor infrared": "T2u"}}, "structure": {"cell": {"a": 4.002}, "sites": [["Pd", "3c", 0, 0.5, 0.5], ["Sn", "1a", 0, 0, 0]], "relaxed_in": "r²SCAN", "starting_structure": "a measured one from the Crystallography Open Database"}, "ground_state": {"method": "r²SCAN", "program": "dft", "energy_above_hull_meV_per_atom": 0, "magnetic_order": "none"}, "notes_on_the_results": {"notes": ["There is no first-order Raman line. Weaker scattering by pairs of phonons isn't calculated.", "A separate calculation of its harmonic spectrum, by frozen waves, found no imaginary mode at its own wavevectors.", "The remaining notes are on the crystal's structure and ground state.", "Learned potentials relaxed some other structures of this formula and put them higher, and DFT didn't calculate them, so one may still be lower.", "Spin–orbit coupling takes the ground state's density of states at the Fermi level from 0.21 to 0.16 per eV per atom."]}, "run_times": {"this_property": ["r²SCAN DFPT Γ-point phonons with their ground state (4 atoms, 3,456 k-points): 3.7 min on 16 vCPUs (AMD EPYC)."]}}